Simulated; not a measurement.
{"series": "Binding of C₃H₂O₄²⁻, to give Ag(I) with n × malonate, at a net charge of +1 − 2n", "what_changes": "the number of ligands, n", "about": "These values are gathered from the members' own records, and the series may have further members that aren't given here. A pair of members is compared in the methods that have both. The methods disagree on it if two put it in opposite orders, each by more than any stated margin, and it's otherwise too close to tell if one is within that margin. Signs are counted likewise. A percentage is null where the mean size is within the margin. Agreement between methods doesn't show that they're right.", "quantities": [{"quantity": "log₁₀ K of binding, with 12 outer waters", "methods_and_checks": ["Single points in def2-TZVPD and SMD water, with any CCSD(T) in a local approximation (DLPNO) and near its basis limit, on B3LYP-D4's structures and vibrations of the lowest forms that a learned potential proposed, at 25 °C. Any CCSD(T) has ωB97M-V's outer waters. All methods share their arrangements, which scatter by about 6 kJ/mol a solute, so small differences between members may be chance. Against 553 binding constants that were measured, or follow from measured constants, ωB97M-V's values with 12 outer waters were 2.5 powers of ten off on average (50% of their mean size), with a mean error of +1.8. The other methods' average misses were: PBE0-D3(BJ) 3.3, r²SCAN-D4 2.9, CCSD(T) 2.5 (on 131). Between like-charged cases that differ only in the ion or the ligand, the 2741 changes were off by 67% of their measured mean size, and 92% of the 1754 of a power of ten or more had the right sign. Within one oxidation state, the 2708 changes were off by 67% of their measured mean size, and 92% of the 1736 of a power of ten or more had the right sign. The check of ωB97M-V, whose marks were 2 powers of ten, 50% and 85%, was missed."], "members": [{"member": "n = 1", "note": "[Ag(H₂O)₄]⁺ + C₃H₂O₄²⁻ ⇌ [Ag(C₃H₂O₄)(H₂O)]⁻ + 3 H₂O. Its record lists a doubt.", "ωB97M-V": -0.1, "PBE0-D3(BJ)": 2.1, "r²SCAN-D4": 1.3}, {"member": "n = 2", "note": "[Ag(C₃H₂O₄)(H₂O)]⁻ + C₃H₂O₄²⁻ ⇌ [Ag(C₃H₂O₄)₂]³⁻ + H₂O.", "ωB97M-V": -5.3, "PBE0-D3(BJ)": -5.3, "r²SCAN-D4": -6.3}], "agreement": {"margin": 0.5, "all methods": {"on_each_member's_sign": {"agree": 1, "disagree": 0, "too_close_to_tell": 1}, "on_each_pair's_order": {"agree": 1, "disagree": 0}}, "PBE0-D3(BJ) against ωB97M-V": {"on_each_member's_sign": {"agree": 1, "disagree": 0, "too_close_to_tell": 1}, "on_each_pair's_order": {"agree": 1, "disagree": 0}, "mean_difference": 1.1, "mean_absolute_difference_as_percent_of_the_mean_size": 40.7, "mean_absolute_difference_in_changes_between_members_as_percent_of_their_mean_size": 42.3}, "r²SCAN-D4 against ωB97M-V": {"on_each_member's_sign": {"agree": 1, "disagree": 0, "too_close_to_tell": 1}, "on_each_pair's_order": {"agree": 1, "disagree": 0}, "mean_difference": 0.2, "mean_absolute_difference_as_percent_of_the_mean_size": 44.4, "mean_absolute_difference_in_changes_between_members_as_percent_of_their_mean_size": 46.2}}}, {"quantity": "log₁₀ K of binding, with no outer waters", "methods_and_checks": ["Single points in def2-TZVPD and SMD water, with any CCSD(T) in a local approximation (DLPNO) and near its basis limit, on B3LYP-D4's structures and vibrations of the lowest forms that a learned potential proposed, at 25 °C. Each species' form was chosen by ωB97M-V, allowing for outer waters, and so needn't be its lowest without them, or in another method. Against 553 binding constants that were measured, or follow from measured constants, ωB97M-V's values with no outer waters were 9.3 powers of ten off on average (185% of their mean size), with a mean error of +9.3. The other methods' average misses were: PBE0-D3(BJ) 10.0, r²SCAN-D4 10.1, LC-ωPBE-D3(BJ) 10.4, CCSD(T) 9.1 (on 188). Between like-charged cases that differ only in the ion or the ligand, the 2741 changes were off by 121% of their measured mean size, and 93% of the 1754 of a power of ten or more had the right sign. Within one oxidation state, the 2708 changes were off by 120% of their measured mean size, and 93% of the 1736 of a power of ten or more had the right sign. The check of ωB97M-V, whose marks were 2 powers of ten, 50% and 85%, was missed."], "members": [{"member": "n = 1", "note": "[Ag(H₂O)₅]⁺ + C₃H₂O₄²⁻ ⇌ [Ag(C₃H₂O₄)(H₂O)₂]⁻ + 3 H₂O. Its record lists a doubt.", "ωB97M-V": 6.8, "PBE0-D3(BJ)": 7.5, "r²SCAN-D4": 7.8, "LC-ωPBE-D3(BJ)": 7.7, "CCSD(T)": 8.5}, {"member": "n = 2", "note": "[Ag(C₃H₂O₄)(H₂O)₂]⁻ + C₃H₂O₄²⁻ ⇌ [Ag(C₃H₂O₄)₂]³⁻ + 2 H₂O.", "ωB97M-V": 2.9, "PBE0-D3(BJ)": 3.8, "r²SCAN-D4": 4.3, "LC-ωPBE-D3(BJ)": 3.6}], "agreement": {"margin": 0.5, "all methods": {"on_each_member's_sign": {"agree": 2, "disagree": 0}, "on_each_pair's_order": {"agree": 1, "disagree": 0}}, "PBE0-D3(BJ) against ωB97M-V": {"on_each_member's_sign": {"agree": 2, "disagree": 0}, "on_each_pair's_order": {"agree": 1, "disagree": 0}, "mean_difference": 0.8, "mean_absolute_difference_as_percent_of_the_mean_size": 16.5, "mean_absolute_difference_in_changes_between_members_as_percent_of_their_mean_size": 5.1}, "r²SCAN-D4 against ωB97M-V": {"on_each_member's_sign": {"agree": 2, "disagree": 0}, "on_each_pair's_order": {"agree": 1, "disagree": 0}, "mean_difference": 1.2, "mean_absolute_difference_as_percent_of_the_mean_size": 24.7, "mean_absolute_difference_in_changes_between_members_as_percent_of_their_mean_size": 10.3}, "LC-ωPBE-D3(BJ) against ωB97M-V": {"on_each_member's_sign": {"agree": 2, "disagree": 0}, "on_each_pair's_order": {"agree": 1, "disagree": 0}, "mean_difference": 0.8, "mean_absolute_difference_as_percent_of_the_mean_size": 16.5, "mean_absolute_difference_in_changes_between_members_as_percent_of_their_mean_size": 5.1}}}, {"quantity": "the product's shortest bond from the centre to that ligand, in Å", "methods_and_checks": ["B3LYP-D4 in C-PCM water, with no outer waters. Each species' form was chosen by ωB97M-V, allowing for outer waters, and so needn't be its lowest without them, or in another method."], "members": [{"member": "n = 1", "note": "In [Ag(C₃H₂O₄)(H₂O)₂]⁻.", "B3LYP-D4": 2.213}, {"member": "n = 2", "note": "In [Ag(C₃H₂O₄)₂]³⁻.", "B3LYP-D4": 2.13}]}]}